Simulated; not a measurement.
{"material": "CuS on CdS(0001)", "family": "metallic compounds on III–V and II–VI semiconductors", "design": {"semiconductor": "CdS", "face": "(0001)", "contact": "CuS"}, "name": "CuS on CdS(0001)", "semiconductor": "CdS", "semiconductor_face": "(0001)", "contact": "CuS", "contact_structure": "relaxed from COD 9009723", "contact_space_group": "P6_3/mmc", "spin": "none, so any magnetic order is left out", "terminating_element": null, "segregated_element": null, "method": "Periodic cells of alternating semiconductor and contact, each with two interfaces and its own orientation of the contact, which takes the strain. The learned potential PET-MAD chose each cell's endings and arrangement. Our DFT code then relaxed all but the semiconductor's middle in r²SCAN (PAW, 480 eV). A barrier joins r²SCAN's Fermi level to the bulk's HSE06 band edges through the electrostatic potential in that middle, with spin–orbit coupling in the valence edge. It is the named face's, and the interface energy is the mean of that face's and the opposite one's. The interface energy is against the bulk semiconductor and the strained contact, whose strain energy is the learned potential's, at the chemical potentials given, which are in the middle of any range that is left free, and against the pure element for any added atoms. That with no reservoir has each cell at the potentials that favour it least, of those that the two crystals allow. A relaxation has settled once its forces are under 0.12 eV/Å and the next step promises under 0.03 eV, or once they are under 0.35 eV/Å and two steps have gained under 0.03 eV.", "check_against_measurements": {"summary": "This method failed its comparison with measurements on such contacts. Against 47 published barriers of cleanly laid contacts on III–V crystals, nearly all pure metals and two on an antimony-covered face, it was 0.30 eV off (root mean square), and 0.19 eV too low on average. The difference between two contacts on one crystal was 0.22 eV off, which is worse than the 0.17 eV of predicting none, though the difference between two semiconductors under one metal did beat that. These compounds, the ordered alloys and interface energies are unchecked. So these values are this method's, and aren't known to be a real contact's.", "properties": {}}, "notes": ["with one cell, the barrier is that of the arrangement found, and another search could give a different one", "on this polar face the barrier is rough, as the potential's slope in the semiconductor's middle is followed in a straight line to the face", "every interface is clean and at 0 K; the search lets the outer 3 to 4 Å of each crystal mix, which for a reactive metal can take up most or all of the contact, as that may be only 11 Å thick", "the search is short and can miss the lowest arrangement, and the barriers have no image lowering or band bending", "the k-mesh is shifted to leave out the zone's centre, so states at a band's very edge aren't sampled; a negative barrier means that the Fermi level lies in the band, and its size is rough", "VASP supplied the band edges' small steps from the k-mesh to the true extrema, and the spin–orbit shift", "the search could add or remove outer atoms, so the element that meets the contact needn't be the one that usually ends this face", "the comparison with measurements above has no II–VI crystal; in a separate one, electron barriers on ZnS, ZnTe and CdTe were nearly 0.4 eV too low"], "electron_barrier_eV": 0.54, "hole_barrier_eV": 1.62, "hse06_band_gap_eV": 2.16, "interface_energy_J_per_m2": 0.73, "interface_energy_with_no_reservoir_J_per_m2": 0.75, "values_are": "means over the cells", "cells_without_a_result": 0, "barrier_standard_error_eV": 0.14, "barrier_standard_error_is": "from the 0.14 eV by which such a contact's cells usually scatter", "chemical_potentials_against_the_elements_eV": {"Cd": -1.33, "S": -0.28, "Cu": -0.28}, "cells": [{"contact_face": "(0001)", "contact_strains_percent": [-2.4, -2.4], "area_angstrom2": 105.4, "formula": "Cd56Cu44S101", "electron_barrier_eV": 0.54, "hole_barrier_eV": 1.62, "interface_energy_J_per_m2": 0.73, "rough_electron_barrier_at_the_opposite_face_eV": 1.38, "k_mesh": [4, 4, 1], "largest_force_eV_per_angstrom": 0.064, "relaxation_settled": true, "thickest_mixed_layer_angstrom": 0.0, "contact_atoms": 89, "contact_atoms_over_3.6_angstrom_from_the_semiconductors": 62, "structure_from_the_learned_potential": {"lattice_angstrom": [[-2.085, 10.835, 0.0], [-8.341, -7.223, 0.0], [1.453, -0.881, 41.298]], "species": ["S", "S", "S", "S", "S", "S", "S", "S", "S", "Cu", "Cu", "Cu", "Cu", "Cu", "Cu", "Cu", "Cu", "Cu", "S", "S", "S", "S", "Cu", "S", "S", "S", "S", "Cu", "S", "Cu", "Cu", "Cu", "Cu", "Cu", "Cu", "Cu", "Cu", "S", "S", "S", "S", "S", "S", "S", "Cd", "Cd", "Cd", "Cd", "Cd", "Cd", "Cd", "S", "S", "S", "S", "S", "S", "S", "Cd", "Cd", "Cd", "Cd", "Cd", "Cd", "Cd", "S", "S", "S", "S", "S", "S", "S", "Cd", "Cd", "Cd", "Cd", "Cd", "Cd", "Cd", "S", "S", "S", "S", "S", "S", "S", "Cd", "Cd", "Cd", "Cd", "Cd", "Cd", "Cd", "S", "S", "S", "S", "S", "S", "S", "Cd", "Cd", "Cd", "Cd", "Cd", "Cd", "Cd", "S", "S", "S", "S", "S", "S", "S", "Cd", "Cd", "Cd", "Cd", "Cd", "Cd", "Cd", "S", "S", "S", "S", "S", "S", "S", "Cd", "Cd", "Cd", "Cd", "Cd", "Cd", "Cd", "S", "S", "S", "S", "S", "S", "S", "Cd", "Cd", "Cd", "Cd", "Cd", "Cd", "Cd", "S", "S", "S", "S", "S", "S", "S", "Cu", "S", "Cu", "Cu", "Cu", "Cu", "S", "Cu", "Cu", "Cu", "Cu", "Cu", "Cu", "Cu", "Cu", "Cu", "Cu", "Cu", "S", "S", "S", "Cu", "Cu", "Cu", "Cu", "Cu", "Cu", "Cu", "Cu", "Cu", "S", "S", "S", "S", "S", "S", "S", "S", "S", "S", "S", "S", "S", "S", "S"], "cartesian_positions_angstrom": [[-7.858, -0.144, -18.502], [-7.193, -3.913, -18.424], [-2.343, 4.723, -18.415], [-4.342, -1.47, -18.395], [-5.79, 5.813, -18.343], [-2.99, 8.266, -18.365], [-5.031, 2.253, -18.348], [-1.596, 0.944, -18.358], [-8.517, 3.36, -18.318], [-6.507, -1.832, -17.785], [-1.565, 6.693, -17.577], [-0.99, 3.026, -17.623], [-7.097, 1.766, -17.515], [-4.377, 4.265, -17.487], [-7.87, 5.386, -17.494], [-5.052, 7.79, -17.49], [-3.69, 0.552, -17.524], [-2.275, 10.24, -17.456], [-6.56, -1.932, -15.581], [-1.399, 6.956, -15.393], [-1.219, 2.998, -15.406], [-6.931, 1.55, -15.321], [-5.02, -3.43, -15.353], [-4.308, 4.35, -15.257], [-3.708, 0.413, -15.296], [-7.941, 5.344, -15.25], [-2.272, 10.374, -15.241], [-6.454, 3.667, -15.238], [-4.895, 7.745, -15.248], [-8.717, -2.212, -15.299], [-9.016, 1.712, -14.515], [-3.258, 2.479, -14.489], [-8.046, -5.622, -14.461], [-5.722, -0.177, -14.471], [-2.219, -1.028, -14.435], [-3.25, 6.281, -14.37], [-5.706, 5.784, -14.131], [-8.455, 2.374, -12.335], [-4.111, 2.397, -12.32], [-6.228, -1.031, -12.33], [-2.235, 5.994, -12.272], [-8.264, -4.851, -12.281], [-2.102, -1.186, -12.15], [-6.252, 6.005, -11.997], [-6.264, -3.469, -11.554], [-6.289, 3.494, -11.539], [-8.435, -0.027, -11.527], [-2.037, 3.583, -11.485], [-0.004, 0.006, -11.345], [-4.153, 0.057, -11.338], [-4.177, 7.273, -11.251], [-6.262, -3.575, -8.94], [-6.271, 3.58, -8.935], [-8.359, -0.02, -8.937], [-2.068, 3.606, -8.904], [0.018, 0.01, -8.802], [-4.184, 0.026, -8.799], [-4.181, 7.228, -8.727], [-6.314, 5.986, -8.092], [-8.315, -4.782, -8.067], [-6.283, -1.201, -8.064], [-8.323, 2.366, -8.066], [-4.171, 2.457, -8.063], [-2.069, 5.999, -8.062], [-2.088, -1.172, -8.047], [-8.341, -4.816, -5.5], [-2.085, 6.019, -5.5], [-6.256, -1.204, -5.5], [-8.341, 2.408, -5.5], [-2.085, -1.204, -5.5], [-4.17, 2.408, -5.5], [-6.256, 6.019, -5.5], [-6.256, -3.612, -4.666], [-8.341, 0.0, -4.666], [-4.17, 0.0, -4.666], [-6.256, 3.612, -4.666], [0.0, 0.0, -4.666], [-2.085, 3.612, -4.666], [-4.17, 7.223, -4.666], [-6.256, -3.612, -2.112], [-8.341, 0.0, -2.112], [-4.17, 0.0, -2.112], [-6.256, 3.612, -2.112], [0.0, 0.0, -2.112], [-2.085, 3.612, -2.112], [-4.17, 7.223, -2.112], [-8.341, -4.816, -1.277], [-2.085, 6.019, -1.277], [-6.256, -1.204, -1.277], [-8.341, 2.408, -1.277], [-2.085, -1.204, -1.277], [-4.17, 2.408, -1.277], [-6.256, 6.019, -1.277], [-8.341, -4.816, 1.277], [-2.085, 6.019, 1.277], [-6.256, -1.204, 1.277], [-8.341, 2.408, 1.277], [-2.085, -1.204, 1.277], [-4.17, 2.408, 1.277], [-6.256, 6.019, 1.277], [-6.256, -3.612, 2.112], [-8.341, 0.0, 2.112], [-4.17, 0.0, 2.112], [-6.256, 3.612, 2.112], [0.0, 0.0, 2.112], [-2.085, 3.612, 2.112], [-4.17, 7.223, 2.112], [-6.256, -3.612, 4.666], [-8.341, 0.0, 4.666], [-4.17, 0.0, 4.666], [-6.256, 3.612, 4.666], [0.0, 0.0, 4.666], [-2.085, 3.612, 4.666], [-4.17, 7.223, 4.666], [-8.341, -4.816, 5.5], [-2.085, 6.019, 5.5], [-6.256, -1.204, 5.5], [-8.341, 2.408, 5.5], [-2.085, -1.204, 5.5], [-4.17, 2.408, 5.5], [-6.256, 6.019, 5.5], [-6.219, -1.231, 8.042], [-6.261, 6.022, 8.037], [-2.08, 6.015, 8.043], [-4.175, 2.383, 8.042], [-8.33, 2.453, 8.058], [-2.06, -1.207, 8.068], [-8.359, -4.828, 8.064], [-8.308, 0.014, 8.753], [-6.218, 3.63, 8.88], [-4.151, -0.013, 8.893], [-4.178, 7.208, 8.853], [-6.268, -3.636, 8.884], [-2.111, 3.606, 8.864], [-2.081, 10.84, 8.942], [-8.276, 0.009, 11.297], [-4.162, 0.001, 11.449], [-6.172, 3.665, 11.431], [-4.196, 7.15, 11.41], [-6.247, -3.688, 11.431], [-2.18, 3.627, 11.419], [0.007, -0.0, 11.536], [-6.25, -1.273, 12.155], [-2.039, 6.048, 12.141], [-8.407, -4.748, 12.226], [-8.25, 2.403, 12.104], [-4.204, 2.409, 12.438], [-2.101, -1.274, 12.16], [-6.214, 5.996, 12.501], [-1.38, 6.81, 14.569], [-4.302, 5.014, 14.893], [-4.12, 1.633, 14.91], [-6.313, -1.292, 14.766], [-7.278, 6.141, 14.861], [-7.292, 2.612, 14.638], [-9.141, -4.126, 14.691], [-7.037, -3.419, 15.052], [-2.762, -2.333, 14.617], [-7.662, 0.475, 14.599], [-2.109, 4.799, 15.138], [-8.583, 4.426, 15.08], [-2.582, 8.507, 15.104], [-0.137, -0.154, 15.271], [-4.146, -0.582, 14.974], [-2.029, 1.064, 15.225], [-3.933, 6.679, 16.367], [-6.05, 1.816, 16.333], [-3.827, 3.396, 16.378], [-6.006, 4.9, 16.392], [-4.26, -3.046, 16.187], [-8.272, -1.378, 16.168], [-8.683, 2.236, 16.415], [-2.256, -1.221, 16.485], [-8.253, -5.265, 16.385], [-3.582, 6.915, 18.497], [-5.738, 1.032, 18.346], [-3.004, 3.341, 18.389], [-8.441, 4.075, 19.659], [-2.915, 8.93, 19.667], [-7.739, 0.487, 19.63], [-5.69, 6.518, 19.674], [-2.204, 5.297, 19.594], [-7.088, -3.067, 18.347], [-4.953, 2.879, 19.724], [-1.53, 1.747, 18.576], [-4.378, -0.679, 18.446], [-6.337, 4.501, 18.506], [-4.901, -2.818, 18.254], [-8.525, -1.436, 18.314], [-9.103, 2.078, 18.536], [-7.688, -5.176, 18.44], [-2.187, -0.359, 18.446], [-0.119, 0.051, 20.91], [-2.899, -2.349, 20.871], [-1.516, 7.334, 20.892], [-5.687, -4.787, 20.842], [-4.304, 4.91, 20.913], [-0.877, 3.807, 20.87], [-7.036, 2.476, 20.936], [-3.577, 1.37, 20.942], [-6.407, -1.034, 20.783]]}, "structure_relaxed_in_r2scan": {"lattice_angstrom": [[-2.085, 10.835, 0.0], [-8.341, -7.223, 0.0], [1.446, -0.861, 41.326]], "species": ["S", "S", "S", "S", "S", "S", "S", "S", "S", "Cu", "Cu", "Cu", "Cu", "Cu", "Cu", "Cu", "Cu", "Cu", "S", "S", "S", "S", "Cu", "S", "S", "S", "S", "Cu", "S", "Cu", "Cu", "Cu", "Cu", "Cu", "Cu", "Cu", "Cu", "S", "S", "S", "S", "S", "S", "S", "Cd", "Cd", "Cd", "Cd", "Cd", "Cd", "Cd", "S", "S", "S", "S", "S", "S", "S", "Cd", "Cd", "Cd", "Cd", "Cd", "Cd", "Cd", "S", "S", "S", "S", "S", "S", "S", "Cd", "Cd", "Cd", "Cd", "Cd", "Cd", "Cd", "S", "S", "S", "S", "S", "S", "S", "Cd", "Cd", "Cd", "Cd", "Cd", "Cd", "Cd", "S", "S", "S", "S", "S", "S", "S", "Cd", "Cd", "Cd", "Cd", "Cd", "Cd", "Cd", "S", "S", "S", "S", "S", "S", "S", "Cd", "Cd", "Cd", "Cd", "Cd", "Cd", "Cd", "S", "S", "S", "S", "S", "S", "S", "Cd", "Cd", "Cd", "Cd", "Cd", "Cd", "Cd", "S", "S", "S", "S", "S", "S", "S", "Cd", "Cd", "Cd", "Cd", "Cd", "Cd", "Cd", "S", "S", "S", "S", "S", "S", "S", "Cu", "S", "Cu", "Cu", "Cu", "Cu", "S", "Cu", "Cu", "Cu", "Cu", "Cu", "Cu", "Cu", "Cu", "Cu", "Cu", "Cu", "S", "S", "S", "Cu", "Cu", "Cu", "Cu", "Cu", "Cu", "Cu", "Cu", "Cu", "S", "S", "S", "S", "S", "S", "S", "S", "S", "S", "S", "S", "S", "S", "S"], "cartesian_positions_angstrom": [[-7.873, -0.173, -18.542], [-7.192, -3.931, -18.412], [-2.345, 4.722, -18.422], [-4.33, -1.482, -18.388], [-5.802, 5.82, -18.353], [-3.001, 8.26, -18.377], [-5.038, 2.247, -18.37], [-1.585, 0.935, -18.368], [-8.51, 3.349, -18.333], [-6.507, -1.847, -17.819], [-1.561, 6.695, -17.582], [-1.016, 3.026, -17.611], [-7.099, 1.736, -17.54], [-4.386, 4.254, -17.5], [-7.866, 5.371, -17.466], [-5.049, 7.783, -17.463], [-3.695, 0.56, -17.537], [-2.259, 10.242, -17.456], [-6.577, -1.941, -15.605], [-1.406, 6.977, -15.395], [-1.216, 3.001, -15.386], [-6.929, 1.551, -15.334], [-5.019, -3.408, -15.361], [-4.308, 4.364, -15.259], [-3.714, 0.407, -15.309], [-7.926, 5.344, -15.221], [-2.264, 10.376, -15.242], [-6.445, 3.663, -15.273], [-4.9, 7.739, -15.228], [-8.739, -2.201, -15.292], [-9.012, 1.707, -14.513], [-3.26, 2.483, -14.499], [-8.036, -5.632, -14.445], [-5.729, -0.182, -14.479], [-2.221, -1.01, -14.425], [-3.261, 6.288, -14.371], [-5.722, 5.776, -14.141], [-8.448, 2.374, -12.346], [-4.099, 2.39, -12.331], [-6.216, -1.029, -12.346], [-2.236, 5.992, -12.283], [-8.256, -4.837, -12.283], [-2.088, -1.19, -12.145], [-6.238, 6.004, -11.994], [-6.248, -3.471, -11.548], [-6.275, 3.491, -11.534], [-8.427, -0.03, -11.531], [-2.037, 3.587, -11.471], [0.006, 0.015, -11.35], [-4.144, 0.053, -11.341], [-4.167, 7.272, -11.246], [-6.259, -3.576, -8.942], [-6.267, 3.576, -8.937], [-8.355, -0.022, -8.947], [-2.068, 3.604, -8.904], [0.024, 0.009, -8.814], [-4.179, 0.022, -8.811], [-4.176, 7.224, -8.728], [-6.31, 5.986, -8.086], [-8.311, -4.784, -8.061], [-6.278, -1.202, -8.059], [-8.321, 2.363, -8.06], [-4.17, 2.449, -8.056], [-2.062, 5.999, -8.054], [-2.081, -1.173, -8.043], [-8.341, -4.816, -5.5], [-2.085, 6.019, -5.5], [-6.256, -1.204, -5.5], [-8.341, 2.408, -5.5], [-2.085, -1.204, -5.5], [-4.17, 2.408, -5.5], [-6.256, 6.019, -5.5], [-6.256, -3.612, -4.666], [-8.341, 0.0, -4.666], [-4.17, 0.0, -4.666], [-6.256, 3.612, -4.666], [0.0, 0.0, -4.666], [-2.085, 3.612, -4.666], [-4.17, 7.223, -4.666], [-6.256, -3.612, -2.112], [-8.341, 0.0, -2.112], [-4.17, 0.0, -2.112], [-6.256, 3.612, -2.112], [0.0, 0.0, -2.112], [-2.085, 3.612, -2.112], [-4.17, 7.223, -2.112], [-8.341, -4.816, -1.277], [-2.085, 6.019, -1.277], [-6.256, -1.204, -1.277], [-8.341, 2.408, -1.277], [-2.085, -1.204, -1.277], [-4.17, 2.408, -1.277], [-6.256, 6.019, -1.277], [-8.341, -4.816, 1.277], [-2.085, 6.019, 1.277], [-6.256, -1.204, 1.277], [-8.341, 2.408, 1.277], [-2.085, -1.204, 1.277], [-4.17, 2.408, 1.277], [-6.256, 6.019, 1.277], [-6.256, -3.612, 2.112], [-8.341, 0.0, 2.112], [-4.17, 0.0, 2.112], [-6.256, 3.612, 2.112], [0.0, 0.0, 2.112], [-2.085, 3.612, 2.112], [-4.17, 7.223, 2.112], [-6.256, -3.612, 4.666], [-8.341, 0.0, 4.666], [-4.17, 0.0, 4.666], [-6.256, 3.612, 4.666], [0.0, 0.0, 4.666], [-2.085, 3.612, 4.666], [-4.17, 7.223, 4.666], [-8.341, -4.816, 5.5], [-2.085, 6.019, 5.5], [-6.256, -1.204, 5.5], [-8.341, 2.408, 5.5], [-2.085, -1.204, 5.5], [-4.17, 2.408, 5.5], [-6.256, 6.019, 5.5], [-6.224, -1.23, 8.047], [-6.269, 6.022, 8.041], [-2.084, 6.014, 8.047], [-4.178, 2.383, 8.046], [-8.335, 2.452, 8.062], [-2.066, -1.207, 8.072], [-8.363, -4.827, 8.068], [-8.312, 0.015, 8.748], [-6.22, 3.63, 8.876], [-4.157, -0.012, 8.892], [-4.183, 7.207, 8.844], [-6.274, -3.636, 8.883], [-2.114, 3.604, 8.862], [-2.087, 10.839, 8.933], [-8.293, 0.011, 11.294], [-4.16, 0.001, 11.454], [-6.186, 3.659, 11.427], [-4.204, 7.159, 11.399], [-6.261, -3.686, 11.432], [-2.181, 3.615, 11.418], [-0.001, -0.001, 11.525], [-6.258, -1.263, 12.154], [-2.057, 6.038, 12.13], [-8.414, -4.759, 12.258], [-8.265, 2.404, 12.127], [-4.214, 2.414, 12.447], [-2.104, -1.275, 12.192], [-6.219, 5.998, 12.479], [-1.43, 6.81, 14.566], [-4.35, 4.95, 14.905], [-4.063, 1.577, 14.9], [-6.376, -1.279, 14.775], [-7.298, 6.169, 14.837], [-7.217, 2.582, 14.658], [-9.158, -4.106, 14.731], [-7.047, -3.413, 15.0], [-2.758, -2.352, 14.662], [-7.75, 0.493, 14.622], [-2.146, 4.812, 15.132], [-8.509, 4.391, 15.034], [-2.57, 8.549, 15.076], [-0.076, -0.137, 15.25], [-4.219, -0.639, 15.034], [-1.956, 1.104, 15.237], [-3.925, 6.681, 16.334], [-5.971, 1.744, 16.314], [-3.824, 3.337, 16.385], [-6.032, 4.968, 16.432], [-4.258, -3.058, 16.22], [-8.311, -1.395, 16.166], [-8.628, 2.25, 16.426], [-2.244, -1.166, 16.46], [-8.178, -5.262, 16.381], [-3.554, 6.903, 18.47], [-5.728, 1.034, 18.355], [-3.012, 3.354, 18.396], [-8.452, 4.096, 19.66], [-2.908, 8.928, 19.669], [-7.754, 0.484, 19.617], [-5.666, 6.524, 19.678], [-2.196, 5.299, 19.578], [-7.07, -3.052, 18.512], [-4.954, 2.877, 19.714], [-1.554, 1.731, 18.638], [-4.396, -0.689, 18.549], [-6.35, 4.515, 18.524], [-4.866, -2.84, 18.297], [-8.524, -1.43, 18.31], [-9.081, 2.086, 18.538], [-7.696, -5.168, 18.448], [-2.179, -0.384, 18.445], [-0.101, 0.037, 20.926], [-2.865, -2.357, 20.907], [-1.553, 7.342, 20.906], [-5.672, -4.814, 20.887], [-4.324, 4.929, 20.931], [-0.897, 3.808, 20.89], [-7.047, 2.483, 20.946], [-3.571, 1.381, 20.943], [-6.458, -1.066, 20.766]]}}], "notes_on_the_results": {"notes": ["the calculated gap is 0.2 to 0.4 eV narrower than the measured one"]}, "run_times": ["structure search with the learned potential PET-MAD, 2 runs (112 to 201 atoms): 529 to 1,688 s each on 16 vCPUs (AMD EPYC, Intel Xeon).", "r²SCAN relaxation in our DFT code (201 atoms): 316 s on 16 vCPUs (AMD EPYC).", "r²SCAN single point in our DFT code (201 atoms): 1,115 s on 60 vCPUs (AMD EPYC)."]}